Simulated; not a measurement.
{"formula": "Rb3Y(BO3)2", "space_group": "P-3m1", "property": "refractive index and optical absorption", "method": {"name": "r²SCAN by independent particles, moved to HSE06's gap, without excitons, local fields, phonons or spin–orbit coupling", "program": "dft", "known_error": "In our tests on 54 crystals with direct gaps over 1.2 eV, it missed the refractive index measured below the gap by 3% on average, while Abbe numbers were about a quarter too high, and absorption near the edge was often only half the measured."}, "notes": ["The remaining notes are on the crystal's structure and ground state.", "The gap in r²SCAN is typically 20 to 30% too narrow, by our tests."], "structure": {"cell": {"a": 5.609, "c": 7.076}, "sites": [["Rb", "1a", 0, 0, 0], ["Rb", "2d", "1/3", "2/3", 0.2446], ["Y", "1b", 0, 0, 0.5], ["B", "2d", "1/3", "2/3", 0.6885], ["O", "6i", 0.1905, 0.8095, 0.6888]], "relaxed_in": "r²SCAN", "starting_structure": "a calculated one from the Alexandria database"}, "values": {"refractive_index_at_long_wavelengths": 1.65, "electronic_permittivity": 2.71, "refractive_index_at_589_nm": 1.66, "refractive_index_at_589_nm_by_polarisation": {"across c": 1.68, "along c": 1.63}, "birefringence_at_long_wavelengths": 0.042, "birefringence_at_589_nm": 0.044, "abbe_number": 57, "onset_of_direct_absorption_at_1_per_μm_eV": 5.48, "onset_above_band_gap_eV": 1.12, "onset_of_direct_absorption_at_10_per_μm_eV": 7.08, "direct_absorption_at_589_nm_per_μm": 0, "efficiency_of_an_ideal_solar_cell_0.5_μm_thick_by_direct_absorption_percent": 0.0}, "ground_state": {"method": "r²SCAN", "program": "dft", "energy_above_hull_meV_per_atom": 0, "magnetic_order": "none"}, "notes_on_the_results": {"notes": ["Every transition is moved up by 1.06 eV, which makes the least direct gap 4.36 eV, as in HSE06. That is also its band gap.", "The transition across r²SCAN's least direct gap, at Γ, is forbidden or nearly so: its Kane energy 2|p|²/m is under 0.01 eV. No transition at that point up to 3.0 eV higher has a mean Kane energy of 1 eV.", "Direct absorption that is under 1 per μm, but can still matter in a thick piece, begins at the least direct gap of 4.36 eV.", "Some polarisation reaches 1 per μm at 5.41 eV, and at 6.18 eV all of them do, a spread of 0.77 eV. By axis, it is first reached at 5.41 eV across c and 6.18 eV along c.", "Up to 11 eV, the mean ε₂, smoothed by 0.1 eV, has peaks of 2.4 at 8.4 eV and 3.7 at 10.0 eV.", "The onsets share the error of HSE06's gap. In our tests on crystals other than halides to which it gave 4 to 6 eV, HSE06 missed 14 measured band gaps by 0.4 eV on average, nearly always too narrow, and 28 edges of absorption by as much, either way."]}, "run_times": {"this_property": ["HSE06 single point with band energies (12 atoms, 36 k-points, bands at 2 k-points): 10 s on 16 vCPUs (AMD EPYC).", "r²SCAN single point with independent-particle optics (12 atoms, 100 k-points, 85 bands, k·p interpolation between the k-points): 29 s on 4 vCPUs (AMD EPYC).", "r²SCAN single point with independent-particle optics (12 atoms, 100 k-points, 1 k-point for the optics, 26 empty bands): 10 s on 4 vCPUs (AMD EPYC).", "Together these used 5.3 vCPU-minutes."]}}